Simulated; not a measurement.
{"formula": "AgCuOsCl6", "space_group": "P-31c", "property": "orbital make-up of the electronic states", "method": {"name": "r²SCAN, with Löwdin's projections of the states", "program": "our DFT code", "known_error": "In our tests on 61 crystals, our DFT code and VASP agreed within 0.05 eV on a centre and 1 point on a share nine times in ten, but another choice of orbitals often changes a share by 10 to 60% of itself, and typically moves a centre by 0.1 eV, or by 0.3 for an early metal's d and 0.7 for a metal's p."}, "notes": ["Our DFT code projects the states on free atoms' orbitals, made orthogonal by Löwdin's method, and our own script averages over energy, so counts and shares are approximate.", "A shell's centre is the mean energy of the middle 80% of its filled states, over all its element's atoms, and its marks are the means around their 10% and 90% points. Its count includes its share of the bonds, so a formally empty shell has one too.", "Energies are from the valence-band top, and states are counted down to −12 eV, or −17 for Cl 3p. A shell may have gaps between its marks, so its centre is a mean and needn't be a level. Weight in a distant band can pull a mark far out, and the centre too.", "The shares of the highest filled and the lowest empty state are means over any states that are degenerate with them. Those within 0.3 eV can differ, since a flatter band nearby can outweigh that state.", "The rest of the states lies in shells that aren't named, such as most elements' outer s, or in no orbital, as between the atoms. Most metals' empty p shells aren't projected on, so their neighbours' counts and shares take in part of that weight.", "These states are calculated without spin–orbit coupling, which would split Os 5d.", "The remaining notes are on the crystal's structure and ground state.", "r²SCAN binds monovalent Cu in halides too weakly against divalent Cu and the metal, by 0.3 to 0.5 eV for each Cu atom in our tests against measurement. So it makes the real CuCl, CuBr and CuI unstable, and halides with less Cu too stable.", "The magnetic orders were compared without spin–orbit coupling, which is strong on Os, and can change which is lowest.", "r²SCAN can choose the wrong magnetic order, or give one to a crystal that really has none."], "caution": "The crystal's structure or ground state is in some doubt; see the notes after the results.", "structure": {"cell": {"a": 6.23, "c": 11.627}, "sites": [["Ag", "2b", 0, 0, 0], ["Cu", "2c", "1/3", "2/3", 0.25], ["Os", "2d", "2/3", "1/3", 0.25], ["Cl", "12i", 0.0139, 0.3652, 0.636]], "relaxed_in": "r²SCAN", "starting_structure": "a calculated one from the Alexandria database"}, "values": {"filled_shells": {"Ag 4d": {"electrons_per_atom": 9.9, "centre_eV": -2.96, "lower_mark_eV": -4.5, "upper_mark_eV": -1.9}, "Cu 3d": {"electrons_per_atom": 9.6, "centre_eV": -1.67, "lower_mark_eV": -3.8, "upper_mark_eV": -0.5}, "Os 5d": {"electrons_per_atom": 6.3, "centre_eV": -3.05, "lower_mark_eV": -6.1, "upper_mark_eV": -0.3}, "Cl 3p": {"electrons_per_atom": 5.4, "centre_eV": -4.15, "lower_mark_eV": -6.2, "upper_mark_eV": -1.7}}, "shares_within_0.3_eV_of_the_valence_band_top_percent": {"Os 5d": 59, "Cl 3p": 25, "Cu 3d": 9, "Ag 4d": 2, "the rest": 5}, "shares_within_0.3_eV_of_the_conduction_band_bottom_percent": {"Os 5d": 51, "Cl 3p": 29, "Cu 3d": 15, "Ag 4d": 2, "the rest": 3}, "shares_of_the_highest_filled_state_percent": {"Os 5d": 60, "Cl 3p": 30, "Ag 4d": 4, "Cu 3d": 2, "the rest": 4}, "shares_of_the_lowest_empty_state_percent": {"Os 5d": 38, "Cl 3p": 29, "Cu 3d": 28, "the rest": 5}}, "ground_state": {"method": "r²SCAN", "program": "our DFT code", "energy_above_hull_meV_per_atom": 34, "magnetic_order": "antiferromagnetic"}, "notes_on_the_results": {"notes": ["The remaining notes are on the crystal's structure and ground state.", "Without a U, the gap in r²SCAN of a compound with moments on an open d shell can be several times too narrow."]}, "run_times": {"this_property": ["Our DFT code, r²SCAN single point with density of states (18 atoms, 108 k-points, 605-point k-mesh for the density of states, spin-polarised): 4.0 min on 16 vCPUs (Intel Xeon)."]}}